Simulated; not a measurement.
{"formula": "C3H3Cu3I3N3", "space_group": "Pnma", "property": "refractive index and optical absorption", "method": {"name": "r²SCAN+rVV10 by independent particles, moved to HSE06's gap, without excitons, local fields, phonons or spin–orbit coupling", "program": "dft", "known_error": "In our tests on 54 crystals with direct gaps over 1.2 eV, it missed the refractive index measured below the gap by 3% on average, while Abbe numbers were about a quarter too high, and absorption near the edge was often only half the measured."}, "notes": ["The onsets share the error of HSE06's gap. In our tests on 80 compounds of Cu or Ag, HSE06 missed the measured gap by 0.35 eV on average, and was usually too narrow.", "The remaining notes are on the crystal's structure and ground state.", "r²SCAN binds monovalent Cu in halides too weakly against divalent Cu and the metal, by 0.3 to 0.5 eV for each Cu atom in our tests against measurement. So it makes the real CuCl, CuBr and CuI unstable, and halides with less Cu too stable.", "r²SCAN+rVV10 puts Cu's and Ag's filled d levels too high, so such a compound's gap is typically 0.6 to 1.1 eV too narrow, and can close."], "caution": "Some of these results are doubtful; see the notes after them.", "structure": {"cell": {"a": 6.832, "b": 9.736, "c": 15.556}, "sites": [["Cu", "4c", 0.0295, 0.25, 0.0913], ["Cu", "8d", 0.0251, 0.0453, 0.3289], ["C", "4c", 0.4317, 0.25, 0.8506], ["C", "8d", 0.2443, 0.1337, 0.9459], ["N", "4c", 0.1784, 0.25, 0.9811], ["N", "8d", 0.1288, 0.629, 0.3808], ["H", "4c", 0.0368, 0.25, 0.7017], ["H", "8d", 0.1952, 0.037, 0.9729], ["I", "4c", 0.1542, 0.25, 0.4173], ["I", "8d", 0.1462, 0.0278, 0.1705]], "relaxed_in": "r²SCAN+rVV10", "starting_structure": "a measured one from the Crystallography Open Database"}, "values": {"refractive_index_at_long_wavelengths": 2.17, "electronic_permittivity": 4.73, "refractive_index_at_589_nm": 2.57, "refractive_index_at_589_nm_by_polarisation": {"along a": 2.59, "along b": 2.5, "along c": 2.63}, "birefringence_at_long_wavelengths": 0.028, "birefringence_at_589_nm": 0.125, "abbe_number": null, "onset_of_direct_absorption_at_1_per_μm_eV": 2.12, "onset_above_band_gap_eV": 0.13, "onset_of_direct_absorption_at_10_per_μm_eV": 2.32, "direct_absorption_at_589_nm_per_μm": 0.67, "efficiency_of_an_ideal_solar_cell_0.5_μm_thick_by_direct_absorption_percent": 19.2}, "ground_state": {"method": "r²SCAN+rVV10", "program": "dft", "energy_above_hull_meV_per_atom": 157, "magnetic_order": "none"}, "notes_on_the_results": {"notes": ["Every transition is moved up by 1.05 eV, which makes the least direct gap 2.03 eV, as in HSE06. The band gap in HSE06 is 1.99 eV, and without phonons nothing is absorbed between the two.", "The transition across r²SCAN+rVV10's least direct gap, at Γ, is weak: its Kane energy 2|p|²/m is 0.01 eV, as a mean over polarisations (0.03 along a, 0.00 along b and 0.00 along c). That is summed over the 2 transitions within about 0.03 eV of the lowest. The first transition at that point whose mean Kane energy is 1 eV or more lies 1.85 eV higher.", "Some polarisation reaches 1 per μm at 2.10 eV, and at 2.19 eV all of them do, a spread of 0.09 eV. By axis, it is first reached at 2.14 eV along a, 2.19 eV along b and 2.10 eV along c.", "Up to 9 eV, the mean ε₂, smoothed by 0.1 eV, has peaks of 3.5 at 2.8 eV, 2.7 at 3.7 eV, 3.9 at 6.6 eV and 8.2 at 7.8 eV.", "Light of 589 nm lies above the direct gap, so the index there is the real part of a complex one, which we haven't tested and which can change fast with the wavelength. The mean index rises by 0.0812 from 656 to 486 nm, for an Abbe number of 19.5, which doesn't count, since the crystal absorbs at or near those wavelengths.", "Sunlight (AM1.5G) offers 14.9 mA/cm² above the band gap of 1.99 eV, of which a film 500 nm thick on a mirror, with no reflection at its front, absorbs 12.4. With only the radiative loss of a perfect absorber with that gap, a film's efficiency would be 19.2%. That is as uncertain as the absorption near the edge.", "The shift exceeds the gap that it corrects, so the strength of the absorption near the edge is uncertain. Local fields, which are strong in a molecule or a molecular ion, would lower the index most along its bonds, and can halve the birefringence. If p, d or f levels of I form a band edge, spin–orbit coupling mixes them, which can brighten a weak or forbidden transition, though not one that parity forbids, and can shrink the spread between polarisations.", "Spin–orbit coupling, which is left out, narrows the least direct gap by 0.16 eV, and may move the onsets by as much. The absorption at 589 nm could then be much stronger."]}, "run_times": {"this_property": ["HSE06 single point with band energies (60 atoms, 6 k-points, bands at 7 k-points): 2.2 min on 32 vCPUs (Intel Xeon).", "r²SCAN+rVV10 single point with independent-particle optics (60 atoms, 36 k-points, 18-point k-mesh for the optics, 482 bands, k·p interpolation between the k-points): 3.5 min on 16 vCPUs (Intel Xeon).", "r²SCAN+rVV10 single point with independent-particle optics (60 atoms, 36 k-points, 1 k-point for the optics, 80 empty bands): 56 s on 16 vCPUs (AMD EPYC).", "Together these used 2.4 vCPU-hours."]}}